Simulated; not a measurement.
{"formula": "Li2NiNpO6", "space_group": "P1", "property": "Bader charges", "method": {"name": "r²SCAN+U (U = 2.4 eV on Ni and 1 eV on Np), with Bader's analysis of the density", "program": "our DFT code", "known_error": "In our tests on over 100 crystals, our DFT code's and VASP's mean charges of an element differed by 0.01 e in the median, and by about 0.3 e at most, in perchlorates, where our DFT code's match a calculation with all the electrons."}, "notes": ["Sites are numbered by element in the order of the structure's list, and are given only where an element's atoms differ by 0.05 e or more.", "A Bader charge is not an oxidation state: in a salt it's usually smaller, and in an alloy it also counts how the atoms share the space.", "Our own script averages the atoms' charges, and gives any maximum of the density on a bond between two like atoms of a non-metal or metalloid to those atoms.", "The values leave out spin–orbit coupling.", "The remaining notes are on the crystal's structure and ground state.", "In our tests on oxides, the gap in r²SCAN with a U missed measured ones by 0.5 eV on average, and was about as often too wide as too narrow.", "r²SCAN+U can choose the wrong magnetic order, or give one to a crystal that really has none."], "structure": {"cell": {"a": 5.084, "b": 5.11, "c": 5.395, "alpha": 61.63, "beta": 89.44, "gamma": 62.06}, "sites": [["Li", "1a", 0, 0, 0], ["Li", "1a", 0.4445, 0.0345, 0.4801], ["Ni", "1a", 0.2561, 0.4427, 0.8563], ["Np", "1a", 0.754, 0.4467, 0.3553], ["O", "1a", 0.0395, 0.2901, 0.1174], ["O", "1a", 0.1372, 0.3031, 0.6336], ["O", "1a", 0.3725, 0.5517, 0.1074], ["O", "1a", 0.4995, 0.5726, 0.6192], ["O", "1a", 0.6566, 0.9188, 0.1308], ["O", "1a", 0.8536, 0.9749, 0.6048]], "relaxed_in": "r²SCAN+U (U = 2.4 eV on Ni and 1 eV on Np)", "starting_structure": "a calculated one from the Alexandria database"}, "values": {"mean_charges_e": {"Li": 0.9, "Ni": 1.52, "Np": 2.94, "O": -1.04}, "charges_of_unlike_sites_e": {"O1": -1.07, "O2": -1.07, "O3": -1.07, "O4": -1.04, "O5": -1.01, "O6": -1.01}, "mean_basin_volumes_Å3": {"Li": 3.0, "Ni": 7.8, "Np": 13.0, "O": 13.0}}, "ground_state": {"method": "r²SCAN+U", "program": "our DFT code", "energy_above_hull_meV_per_atom": 140, "magnetic_order": "ferromagnetic"}, "run_times": {"this_property": ["Our DFT code, r²SCAN+U single point with Bader charges (10 atoms, 384 k-points, spin-polarised): 57 s on 16 vCPUs (Intel Xeon)."]}}